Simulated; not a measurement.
{"formula": "MoTe2", "space_group": "P6_3/mmc", "property": "point defect", "of": {"defect": "interstitial Mo"}, "method": {"name": "DD-RSH-CAM supercell at one k-point, with the atoms relaxed from where r²SCAN+rVV10 left them after a search in PBEsol, and corrected for its size, with r²SCAN+rVV10's changes of energy in a larger supercell of 114 atoms", "program": "VASP 6.6.1, with our DFT code for the band gap and the permittivities, and pydefect 0.10.1 for the correction", "known_error": "This sort of defect wasn't checked systematically, but donors' levels deeper than 0.1 eV were 0.4 eV from measured ones on average, and anion vacancies' 0.2 eV; those tests had no larger supercell and no relaxation in the hybrid."}, "notes": ["Charges from +4 to −2 were calculated, in a supercell of 54 atoms whose images lie 10.6 Å apart. There, at one mean-value k-point, away from Γ, VASP relaxed 21 defect structures with PBEsol, and then, with r²SCAN+rVV10, the best at each charge that the defect held. A relaxation stops, often at its first step in the second functional, once it is predicted to gain under 4 meV more in the first or 8 meV in the second, and that gain is counted. One that runs out of steps may have up to 50 meV left. The size correction (after Kumagai and Oba) uses a static permittivity of 9 to 20 by axis.", "Each charge's spin was chosen in PBEsol, at a k-point that splits degenerate levels, so a higher one may be the true one. Only the nearest neighbours are listed, so longer bonds may be left out.", "The remaining notes are on the crystal's structure and ground state.", "Without spin–orbit coupling, a narrow gap in r²SCAN+rVV10 of a compound of Sb, Te, Hg or Tl can be too wide as well as too narrow."], "caution": "Some of these results are doubtful; see the notes after them.", "values": {"host_band_gap_eV": 1.14, "stable_charges": null, "transition_levels": [{"charges": "+2/+1", "above_valence_band_eV": 0.26, "below_conduction_band_eV": 0.88}, {"charges": "+1/-1", "above_valence_band_eV": null, "below_conduction_band_eV": null}]}, "structure": {"cell": {"a": 3.542, "c": 14.18}, "sites": [["Mo", "2c", "1/3", "2/3", 0.25], ["Te", "4f", "1/3", "2/3", 0.6234]], "relaxed_in": "r²SCAN+rVV10", "starting_structure": "a measured one from the Crystallography Open Database"}, "ground_state": {"method": "r²SCAN+rVV10", "program": "our DFT code", "energy_above_hull_meV_per_atom": 0, "magnetic_order": "none"}, "notes_on_the_results": {"notes": ["VASP then relaxed the perfect cell and five of the defect's structures in DD-RSH-CAM, on the same lattice but without dispersion forces. The perfect cell's atoms moved by up to 0.02 Å, which gained 0.12 eV, and the defect's structures were given the same moves beforehand. The valence-band top is the perfect cell's highest level, moved by r²SCAN's step from its k-point to the true top. The gap of 1.14 eV is DD-RSH-CAM's by our DFT code on r²SCAN's structure, plus the 0.01 eV by which relaxing widened it at the cell's k-point. These values leave out spin–orbit coupling, which narrows the ground state's gap by 0.02 eV. DD-RSH-CAM's share of exact exchange falls from 100% at short range to 6% at long range, which is the inverse of the crystal's electronic permittivity, and is half way between at 0.4 Å. Where a band edge is made of d levels whose shell isn't full, DD-RSH-CAM's gap can be far too wide: by 1 to 3 eV in the monoxides from MnO to NiO (Liu et al., 2020, J. Phys.: Condens. Matter 32, 015502). In our tests it is 0.7 eV too wide in TiO₂, whose shell is empty, and in LiCoO₂, whose cobalt has no moment, it is 6.5 eV where HSE06 gives 4.2.", "At a charge of 0 it was run only without spin, between two states that have spin. So a lower state there may have been missed, and the level that skips it isn't settled.", "With r²SCAN+rVV10, VASP also relaxed the states that are stable or nearly so in a larger supercell, of 114 atoms whose images lie 15.4 Å apart, and corrected them likewise. That changed their energies by −0.42 eV at +2, −0.40 eV at +1, −0.37 eV at 0, −0.39 eV at −1 and −0.33 eV at −2. DD-RSH-CAM wasn't run in that cell, and its energies at those charges are given the same changes.", "As the Fermi level rises through the gap, the defect's charge seems to go from +2 to +1, then −1. (+2/+1) lies 0.26 eV above the valence-band top and 0.88 eV below the conduction-band bottom. (+1/−1) isn't settled, and came out 0.74 eV above the valence-band top and 0.40 eV below the conduction-band bottom. It takes more than one electron at once, but there the charge 0 lies 0.01 eV higher, so near that a negative U isn't shown.", "Counting from the valence-band top, the study from r²SCAN+rVV10's energies, in HSE06's gap of 1.2 eV, has (+2/+1) at 0.45 eV; (+1/0) at 0.85 eV; (0/−1) at 0.99 eV. That puts (+2/+1) 0.73 eV, (+1/0) 0.33 eV and (0/−1) 0.20 eV below HSE06's conduction-band bottom.", "At a charge of +2, it has 3 Mo at 2.46 Å and 6 Te at 2.74 Å. At a charge of +1, with one unpaired electron and 64% of the atoms' spin on four Mo, it has 3 Mo at 2.46 Å and 6 Te at 2.74 Å. At a charge of −1, with one unpaired electron and 64% of the atoms' spin on three Mo, it has 3 Mo at 2.47 to 2.52 Å and 6 Te at 2.69 to 2.77 Å.", "At a charge of −2 it can rearrange, but the best such structure that was found misses being stable by 0.61 eV where it comes nearest: it has 3 Mo at 2.39 to 2.57 Å and 6 Te at 2.64 to 2.87 Å, and one Mo atom has moved 0.7 Å away from it.", "The defect's own relaxation in DD-RSH-CAM gained 0.01 eV at +2, 0.01 eV at +1, 0.01 eV at 0, 0.05 eV at −1 and 0.02 eV at −2.", "The following capture's numbers are only for information, and aren't settled, since one of its two states isn't counted as stable. At a charge of −1 the defect can capture a hole from the valence-band top, which frees 0.73 eV. The atoms then move, by 2.1 amu^½ Å in mass-weighted distance, and give 0.14 eV to phonons, so the emission peaks at 0.59 eV. By the forces that set off that motion, the phonons' mean energy is 21 meV, and so the Huang–Rhys factor is 6.7. That makes the band 0.13 eV wide at half its height in the cold, and 0.21 eV at 300 K. The two states' parabolas cross 0.61 eV up, which is the classical barrier to capture without light. Any error in DD-RSH-CAM's gap passes into these energies. This capture is at the level (0/−1), 0.73 eV above the valence-band top and 0.41 eV below the conduction-band bottom. That isn't among the levels above, since the state at a charge of 0 misses being stable by 0.01 eV where it comes nearest. In that state, it has 3 Mo at 2.46 Å and 6 Te at 2.72 to 2.75 Å.", "Where Mo has a partly filled d or f shell, its levels are less sure, since its starting structures and spins are r²SCAN's, and a hybrid too can misplace such a shell. That near the valence-band top, and at so high a charge, (+2/+1) may not lie in the gap at all, given the error of the correction for the cell's size."]}, "run_times": {"this_property": ["Our DFT code, r²SCAN DFPT permittivity and Born charges with their ground state (6 atoms, 243 k-points, 243-point k-mesh for the density and further k-points of its own for the field's response): 26 s on 4 vCPUs (Intel Xeon 6975P-C).", "Our DFT code, RPA@r²SCAN dielectric matrix at one q-point with its ground state (6 atoms, 9 k-points, 643 empty bands, 150 eV screening cutoff): 11 s on 16 vCPUs (AMD EPYC).", "Our DFT code, DD-RSH-CAM single point, 2 runs (6 atoms, 128 k-points): 24 s each on 16 vCPUs.", "Our DFT code, DD-RSH-CAM's screened stand-in single point with band energies (6 atoms, 128 k-points, bands at 3 k-points): 55 s on 16 vCPUs (AMD EPYC).", "Our DFT code, r²SCAN single point, 2 runs (6 atoms): 9 s (363 k-points) and 11 s (98 k-points) on 4 vCPUs.", "Our DFT code, r²SCAN single point with band energies, 3 runs (6 atoms): from 5 s (243 k-points, bands at 14 k-points) to 10 s (243 k-points, bands at 91 k-points) on 4 vCPUs, summing to 21 s.", "Our DFT code, HSE06 single point with band energies (6 atoms, 128 k-points, bands at 3 k-points): 39 s on 16 vCPUs (AMD EPYC).", "Our DFT code, HSE06 single point (6 atoms, 128 k-points): 21 s on 16 vCPUs (AMD EPYC).", "Our DFT code, r²SCAN DFPT Γ-point phonons, permittivity and Born charges with their ground state (6 atoms, 243 k-points, 243-point k-mesh for the density and further k-points of its own for the field's response): 24 s on 16 vCPUs (AMD EPYC).", "pydefect, finite-size charge corrections, 37 runs: 2 to 10 s each on 4 vCPUs, summing to 1.9 min.", "Its runs, timed or not, include those on the perfect crystal, and the semilocal search for the defect's structures."]}}